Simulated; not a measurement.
{"formula": "AgZn3InS5", "space_group": "P1", "property": "surface energy and band edges", "of": {"face": "(0 3 -1)", "terminations": ["AgZn3InS5, with AgZn3InS5 at 1.96 Å beneath it as cut", "AgZn3InS5, with AgZn3InS5 at 1.96 Å beneath it as cut"]}, "method": {"name": "r²SCAN on a slab", "program": "dft"}, "notes": ["The slab's two sides end in the same planes, but their atoms may lie differently, so its energy and stress are their means, and any pair of numbers has one for each.", "The slab is bare and stoichiometric. A learned potential (PET-OMat) chose its cut.", "The remaining notes are on the crystal's structure and ground state.", "r²SCAN puts Cu's and Ag's filled d levels too high, so such a compound's gap is typically 0.6 to 1.1 eV too narrow, and can close."], "caution": "Some of these results are doubtful; see the notes after them.", "values": {"mean_surface_energy_J_per_m2": null, "ionisation_energy_eV": null, "electron_affinity_eV": null}, "structure": {"cell": {"a": 6.433, "b": 6.788, "c": 10.397, "alpha": 70.84, "beta": 89.95, "gamma": 89.91}, "sites": [["Ag", "1a", 0, 0, 0], ["Ag", "1a", 0.498, 0.5224, 0.6046], ["Zn", "1a", 0.0013, 0.1942, 0.5921], ["Zn", "1a", 0.4951, 0.9396, 0.7926], ["Zn", "1a", 0.4966, 0.3366, 0.0077], ["Zn", "1a", 0.496, 0.1272, 0.4069], ["Zn", "1a", 0.9893, 0.3921, 0.2111], ["Zn", "1a", 0.9945, 0.8012, 0.4052], ["In", "1a", 0.4966, 0.7371, 0.1987], ["In", "1a", 0.9962, 0.603, 0.803], ["S", "1a", 0.3585, 0.8151, 0.3969], ["S", "1a", 0.3602, 0.1768, 0.5982], ["S", "1a", 0.3605, 0.3867, 0.2072], ["S", "1a", 0.3802, 0.6019, 0.8181], ["S", "1a", 0.3932, 0.0177, 0.9891], ["S", "1a", 0.8579, 0.9498, 0.785], ["S", "1a", 0.8591, 0.3456, 0.0143], ["S", "1a", 0.8622, 0.1266, 0.4004], ["S", "1a", 0.8807, 0.7168, 0.2165], ["S", "1a", 0.8926, 0.5239, 0.596]], "relaxed_in": "r²SCAN", "starting_structure": "a calculated one from the Materials Project", "slab": {"atoms": 180, "thickness_A": 17.6, "surface_cell": {"a": 6.43, "b": 34.03, "gamma": 90.1}}}, "ground_state": {"method": "r²SCAN", "program": "dft", "energy_above_hull_meV_per_atom": 15, "magnetic_order": "none"}, "notes_on_the_results": {"notes": ["As cut, the slab has an electric field inside, from a polar cut or from charge that passes between its sides, and it wasn't relaxed. Another termination of this face needn't have one. Such a field tilts a slab's levels, and makes its energy depend on its thickness. So its figures are unreliable, and none is given as a value.", "The cut breaks 5.5 Zn–S (2.30 to 2.40 Å), 1.8 Ag–S (2.53 to 2.57 Å) and 1.8 In–S (2.46 to 2.51 Å) bonds per nm², for the two new faces together."], "on_the_method": {"known_error": "None applies, since it gives no value."}}, "run_times": {"this_property": ["The learned potential PET-OMat, first guess at the structure, which DFT may not use (20 atoms): 9 s on 4 vCPUs (Intel Xeon).", "The learned potential PET-OMat, screening and relaxations of candidate slabs, 6 runs (at most 128 atoms): from 60 s (1 face) to 9.8 min (19 faces) on 16 vCPUs, summing to 18 min.", "r²SCAN single point, 27 runs: from 15 s (20 atoms, 36 k-points) to 9.8 min (100 atoms, 36 k-points, cell with vacuum) on 16 vCPUs (AMD EPYC), summing to 66 min.", "r²SCAN single point, 2 runs (20 atoms, 32 k-points): 22 to 39 s each on 4 vCPUs (Intel Xeon 6975P-C).", "r²SCAN single point, 2 runs (180 atoms, 18 k-points, cell with vacuum): 8.4 to 10 min each on 32 vCPUs (AMD EPYC).", "r²SCAN relaxation in a fixed cell, 2 runs (3 k-points, cell with vacuum, 5 steps): 61 s (80 atoms) and 98 s (120 atoms) on 16 vCPUs (AMD EPYC).", "r²SCAN single point with band energies (120 atoms, 8 k-points, bands at 11 k-points, cell with vacuum): 5.3 min on 16 vCPUs (AMD EPYC).", "r²SCAN single point with band energies, 2 runs (20 atoms, bands at 1 k-point): 22 s (18 k-points) and 26 s (24 k-points) on 4 vCPUs (AMD EPYC).", "HSE06 single point (20 atoms, 24 k-points): 32 s on 32 vCPUs (Intel Xeon).", "HSE06 single point (80 atoms, 2 k-points, cell with vacuum): 33 min on 16 vCPUs (AMD EPYC).", "Together these used 44 vCPU-hours.", "These runs were for 11 cuts of its faces together."]}}